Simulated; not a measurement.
{"formula": "C26H26Cd2N4O10", "space_group": "P-1", "property": "spin–orbit splittings at the band edges", "method": {"name": "r²SCAN with spin–orbit coupling", "program": "dft", "known_error": "In our tests on 11 semiconductors with no atom heavier than tellurium, r²SCAN's split-off energies were typically 5% under the measured ones (in Carrier and Wei, arXiv:cond-mat/0403409), while its gaps are usually too narrow, and its spin splittings have had only one test against measurement (Sakano et al., arXiv:1205.3005)."}, "notes": ["The bands, and so the gap, were made self-consistent with spin–orbit coupling, with no atom moved.", "The crystal has an inversion, which with time reversal keeps every level twofold, so no band's spins are split.", "Coordinates of k are in the reciprocal axes of the conventional cell.", "The remaining notes are on the crystal's structure and ground state.", "The gap in r²SCAN+rVV10 is typically 20 to 30% too narrow, by our tests."], "structure": {"cell": {"a": 8.297, "b": 9.079, "c": 10.054, "alpha": 70.39, "beta": 66.08, "gamma": 79.93}, "sites": [["N", "2i", 0.0456, 0.0111, 0.2219], ["N", "2i", 0.0869, 0.8155, 0.9172], ["H", "2i", 0.0659, 0.1561, 0.4814], ["H", "2i", 0.1272, 0.2463, 0.1197], ["H", "2i", 0.1213, 0.8629, 0.5493], ["H", "2i", 0.1067, 0.186, 0.7132], ["H", "2i", 0.1573, 0.5482, 0.5562], ["H", "2i", 0.2094, 0.8321, 0.2966], ["H", "2i", 0.2572, 0.0253, 0.2743], ["H", "2i", 0.2759, 0.9666, 0.8904], ["H", "2i", 0.4083, 0.901, 0.4535], ["H", "2i", 0.4769, 0.2063, 0.3404], ["H", "2i", 0.4806, 0.6689, 0.0632], ["H", "2i", 0.4952, 0.2224, 0.756], ["H", "2i", 0.4684, 0.3068, 0.1048], ["Cd", "2i", 0.176, 0.5874, 0.0474], ["C", "2i", 0.0408, 0.1605, 0.136], ["C", "2i", 0.0394, 0.923, 0.4829], ["C", "2i", 0.0867, 0.0639, 0.7744], ["C", "2i", 0.1522, 0.9447, 0.315], ["C", "2i", 0.1679, 0.9551, 0.8617], ["C", "2i", 0.2498, 0.459, 0.7997], ["C", "2i", 0.2462, 0.4548, 0.3067], ["C", "2i", 0.2543, 0.4514, 0.5532], ["C", "2i", 0.312, 0.3863, 0.4336], ["C", "2i", 0.3197, 0.3918, 0.6694], ["C", "2i", 0.4332, 0.2584, 0.4326], ["C", "2i", 0.4448, 0.2672, 0.6652], ["C", "2i", 0.4991, 0.1993, 0.548], ["O", "2i", 0.097, 0.5231, 0.8322], ["O", "2i", 0.1693, 0.5879, 0.2909], ["O", "2i", 0.273, 0.3756, 0.2155], ["O", "2i", 0.3458, 0.4505, 0.8734], ["O", "2i", 0.4341, 0.7177, 0.9828]], "relaxed_in": "r²SCAN+rVV10", "starting_structure": "a measured one from the Crystallography Open Database"}, "values": {"r²SCAN_gap_without_the_coupling_eV": 3.54, "r²SCAN_gap_with_the_coupling_eV": 3.54, "valence_top_at": "near k = (0.17, 0.17, 0)", "conduction_bottom_at": "zone-boundary point k = (0.5, 0.5, 0.5)", "valence_spin_splitting_meV": 0, "valence_spin_splitting_coefficient_α_eV_Å": 0, "conduction_spin_splitting_meV": 0, "conduction_spin_splitting_coefficient_α_eV_Å": 0}, "ground_state": {"method": "r²SCAN+rVV10", "program": "dft", "energy_above_hull_meV_per_atom": 151, "magnetic_order": "none"}, "notes_on_the_results": {"notes": ["Without the coupling, neither edge is a threefold level that lies clear of the other bands, so no split-off energy is given.", "The remaining notes are on the crystal's structure and ground state.", "Its volume ends 6% smaller than in the measured structure from which it began. The calculation leaves out thermal and zero-point expansion."]}, "run_times": {"this_property": ["r²SCAN single point, 2 runs (68 atoms): 10 s (18 k-points) and 25 s (72 k-points) on 16 vCPUs (AMD EPYC).", "r²SCAN single point with band energies, 2 runs (68 atoms, 18 k-points): 22 s (bands at 52 k-points) and 33 s (bands at 78 k-points) on 16 vCPUs (AMD EPYC).", "r²SCAN+SOC single point with band energies (68 atoms, 18 k-points, with a search for the band edges over many further k-points): 38 s on 16 vCPUs (AMD EPYC).", "Together these used 34 vCPU-minutes."]}}